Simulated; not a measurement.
{"what": "The passage of one Fe atom through monolayer h-BN with no defect.", "series": ["Metals through monolayer h-BN with no defect (the metal changes)", "Fe through openings in monolayer h-BN (the opening changes)", "Fe through sheets with no defect (the sheet changes)"], "method": "Plane-wave PAW DFT in our DFT code, with a smooth cutoff about 510 eV, Gaussian smearing of 0.01 eV, a dipole correction and a search for lower electronic states at each minimum and top. Structures, and every value that names no other method, are from r²SCAN+rVV10 on Γ alone, at its own lattice constant. The values of HSE06+rVV10, rev-vdW-DF2, RPBE are single points at those structures, and not their own minima or saddles. HSE06's rVV10 has our DFT code's own fitted damping. RPBE has no dispersion. The periodic cell is neutral, with one guest, and the sheet free-standing, with no substrate, metal film or field. Energies are static, with no zero-point or thermal terms, and with collinear spin and no spin–orbit coupling.", "search": "The learned potential PET-MAD-S 1.6 proposed the structures: it dropped the atom on up to ten spots of each face (or of one, where they're alike) and put it at 16 random places in the sheet, all within 2.3 Å of the cell's middle, and relaxed 9 ways through, of which 2 had their minima relaxed in DFT. The minima and tops given here were then relaxed in r²SCAN+rVV10, with every atom free and the cell fixed, the tops by a climbing elastic band. The atom was also dropped on any of the usual sites that those lacked in r²SCAN+rVV10 itself. The path is the lowest over all those hops, which may be joined through copies by symmetry. Hops that looked far lower than the highest weren't climbed. No path was tried on which the atom stays behind in place of one of the sheet's, so a lower route may exist.", "lab_check": "The barriers are unchecked, as we found no measured one for a metal's passage through a known opening. Against related measurements, mostly on supported sheets or bulk crystals, r²SCAN+rVV10 missed two of our marks. Taking a top under the free atom's energy plus 0.3 eV as passable, it gave 4 of 5 reported outcomes (3 of them inferred with DFT's help), but not the only one that was blocked, Au at bilayer silica. For K on graphene it gave a binding 46% (0.46 eV) stronger, and a height just over 7% lower, than those on graphite, against marks of 25% and 7%. It met our marks on 6 bond lengths in graphene's holes (1.2% off on average; 4 are EXAFS fits of N-doped carbon powders) and on adatoms' sites and magnetism (5 of 6 right, but not Co's site).", "known_errors": "The search can miss a lower path or minimum. A second one, with other random starts and twice the effort, moved 5 of 58 random cases' barriers by over 0.1 eV: one down by 0.4 eV (53%), and four up by 8 to 14%. Another learned potential led DFT to a barrier over 0.1 eV lower in 2 of 27 (by 4 to 5%), and to such a deeper minimum in 1 of 28 (by 7% of its binding). Cells about twice as large moved 10 barriers by 0.05 eV on average (1.5% of their mean, but 45% of the smallest), and their binding energies by up to 7%, though the cases that depend most on the k-mesh weren't among them. In 4 cases VASP, on the same structures, differed by up to 0.02 eV in the barrier (at most 8%) and up to 0.13 eV in the binding energy (29% of that one).", "definitions": "A minimum counts if the guest has pulled none of the sheet's atoms from its place, or else only where no other was found. A landing is the lowest such one that an atom dropped from that side relaxed into, which can lie within the sheet, or at which the proposed paths stopped at over 0.5 Å from the middle on that side, if the way from there has the same top. A barrier is the path's top over that landing, so it leaves out the energy to get away again afterwards. The binding energy is the free atom's and the empty sheet's, less that of the deepest minimum that counts, which needn't lie on the path. A height is over the sheet's middle plane, as that lies about the atom. The solid metal is bcc Fe.", "empty_sheet": {"cell": "B36N36", "unstrained_lattice_constant_A": 2.499, "faces_are_alike": true, "widest_straight_channel_radius_to_the_nuclei_A": 1.44, "buckling_A": 0.01, "cell_moment_muB": {"r²SCAN+rVV10": 0.0, "HSE06+rVV10": 0.0, "rev-vdW-DF2": 0.0, "RPBE": 0.0}, "highest_filled_and_lowest_empty_level_from_the_upper_vacuum_eV": {"r²SCAN+rVV10": [-6.04, -0.84], "HSE06+rVV10": [-6.58, -1.03]}}, "free_atom_moment_muB": {"r²SCAN+rVV10": 4.0, "HSE06+rVV10": 4.0, "rev-vdW-DF2": 4.0, "RPBE": 4.0}, "outcome": "In r²SCAN+rVV10 the cell's moment is 4 μB at the upper landing and 2 at the top, so the barrier assumes that the spin changes freely on the way.", "energies": {"barrier_from_above_eV": {"r²SCAN+rVV10": 5.28, "HSE06+rVV10": 6.05, "rev-vdW-DF2": 4.62, "RPBE": 4.6}, "binding_energy_eV": {"r²SCAN+rVV10": 0.39, "HSE06+rVV10": -0.01, "rev-vdW-DF2": 0.29, "RPBE": -0.15}, "top_over_the_free_atom_eV": {"r²SCAN+rVV10": 4.89, "HSE06+rVV10": 6.06, "rev-vdW-DF2": 4.33, "RPBE": 4.75}, "deepest_minimum_over_the_solid_metal_eV": {"r²SCAN+rVV10": 4.49}, "top_over_the_solid_metal_eV": {"r²SCAN+rVV10": 9.77}}, "agreement": {"barrier_from_above": "The 4 functionals span 1.45 eV (27% of r²SCAN+rVV10's value), and agree on the sign.", "binding_energy": "The 4 functionals span 0.54 eV (138% of r²SCAN+rVV10's value), and differ in sign.", "top_over_the_free_atom": "The 4 functionals span 1.73 eV (35% of r²SCAN+rVV10's value), and agree on the sign."}, "rates": {"about": "log₁₀ of the passages a second of an atom at the upper landing, by Arrhenius's law with an assumed, and not calculated, attempt frequency of 10¹³ per second. It leaves out getting away on the far side, and the atom's leaving by easier ways.", "at_100_C": {"r²SCAN+rVV10": -58.3, "HSE06+rVV10": -68.7, "rev-vdW-DF2": -49.4, "RPBE": -49.1, "spread_in_decades": 19.6}, "at_400_C": {"r²SCAN+rVV10": -26.5, "HSE06+rVV10": -32.3, "rev-vdW-DF2": -21.6, "RPBE": -21.4, "spread_in_decades": 10.9}}, "landing_from_above": {"height_A": 2.24, "nearest_neighbours_A": {"N": [2.2], "B": [2.44]}, "guest_hirshfeld_moment_muB": 3.92, "guest_bader_charge_e": 0.12, "largest_move_of_a_sheet_atom_A": 0.19, "cell_moment_muB": {"r²SCAN+rVV10": 4.0, "HSE06+rVV10": 4.0, "rev-vdW-DF2": 4.0, "RPBE": 4.0}, "highest_filled_and_lowest_empty_level_from_the_upper_vacuum_eV": {"r²SCAN+rVV10": [-3.92, -2.4], "HSE06+rVV10": [-4.34, -1.95]}}, "top_of_the_path": {"height_A": -0.08, "nearest_neighbours_A": {"N": [1.82, 1.96], "B": [1.86, 1.93, 2.28]}, "guest_hirshfeld_moment_muB": 2.19, "guest_bader_charge_e": 0.64, "sheet_bonds_opened": ["B–N from 1.44 to 3.21 Å", "B–N from 1.44 to 2.75 Å"], "largest_move_of_a_sheet_atom_A": 1.82, "cell_moment_muB": {"r²SCAN+rVV10": 2.0, "HSE06+rVV10": 2.0, "rev-vdW-DF2": 2.0, "RPBE": 2.0}, "highest_filled_and_lowest_empty_level_from_the_upper_vacuum_eV": {"r²SCAN+rVV10": [-4.71, -3.08], "HSE06+rVV10": [-5.43, -2.65]}, "energy_of_bending_the_sheet_alone_eV": 10.51}, "path": {"about": "From above to below, in r²SCAN+rVV10. Energies count from the landing from above, and the images' include the smearing's entropy.", "steps": [{"minimum_eV": 0.0, "height_A": 2.24, "nearest_neighbours_A": {"N": [2.2], "B": [2.44]}}, {"hop": "not climbed, as it looked far lower than the highest"}, {"minimum_eV": 0.02, "height_A": 1.9, "nearest_neighbours_A": {"B": [2.39, 2.39, 2.39], "N": [2.41, 2.42, 2.42]}}, {"hop": "climbed", "top_eV": 5.28, "images_height_A": [1.9, 2.06, 1.69, 0.78, -0.08, -1.07, -1.28, -2.04, -1.9], "images_eV": [0.02, 0.09, 1.81, 5.2, 5.28, 4.58, 4.5, 0.44, 0.02], "images_cell_moment_muB": [4.0, 4.0, 4.0, 2.0, 2.0, 2.0, 2.0, 4.0, 4.0]}, {"minimum_eV": 0.02, "height_A": -1.9, "nearest_neighbours_A": {"B": [2.39, 2.39, 2.39], "N": [2.41, 2.42, 2.42]}}, {"hop": "not climbed, as it looked far lower than the highest"}, {"minimum_eV": 0.0, "height_A": -2.24, "nearest_neighbours_A": {"N": [2.2], "B": [2.44]}}]}, "structures": {"about": "Cartesian positions in Å, from r²SCAN+rVV10, of the guest and of 24 of the sheet's atoms about its way.", "cell": [[14.996, 0.0, 0.0], [-7.498, 12.987, 0.0], [0.0, 0.0, 14.0]], "empty": ["B 0.00 1.44 0.00", "N 1.25 0.72 0.00", "B -1.25 3.61 0.00", "N 0.00 2.89 0.00", "B 2.50 -2.89 0.00", "B 1.25 -0.72 0.00", "N 2.50 -1.44 0.00", "B 2.50 1.44 0.00", "N 3.75 0.72 0.00", "B 1.25 3.61 0.00", "N 2.50 2.89 0.00", "B 3.75 -0.72 0.00", "N -3.75 0.72 0.00", "B -2.50 -2.89 0.00", "N -1.25 -3.61 0.00", "B -3.75 -0.72 0.00", "N -2.50 -1.44 0.00", "B -2.50 1.44 0.00", "N -1.25 0.72 0.00", "N -2.50 2.89 0.00", "B 0.00 -2.89 0.00", "N 1.25 -3.61 0.00", "B -1.25 -0.72 0.00", "N 0.00 -1.44 0.00"], "landing_from_above": ["Fe 0.95 0.90 2.35", "B -0.02 1.45 0.19", "N 1.26 0.72 0.18", "B -1.25 3.61 0.03", "N 0.00 2.89 0.06", "B 2.50 -2.89 0.00", "B 1.25 -0.74 0.07", "N 2.50 -1.45 0.03", "B 2.52 1.45 0.07", "N 3.75 0.72 0.03", "B 1.25 3.61 0.03", "N 2.50 2.89 0.02", "B 3.75 -0.72 0.03", "N -3.75 0.72 0.00", "B -2.50 -2.89 -0.02", "N -1.25 -3.61 -0.03", "B -3.75 -0.72 -0.01", "N -2.50 -1.44 -0.01", "B -2.50 1.44 0.03", "N -1.26 0.72 0.06", "N -2.50 2.89 0.03", "B 0.00 -2.89 -0.01", "N 1.25 -3.61 -0.01", "B -1.25 -0.72 0.03", "N 0.00 -1.44 0.02"], "top_of_the_path": ["Fe 0.13 0.62 -0.40", "B 0.39 1.90 -1.72", "N 1.49 1.09 -1.74", "B -1.25 3.61 -0.48", "N 0.03 3.09 -1.04", "B 2.49 -2.91 0.16", "B 1.20 -0.87 0.18", "N 2.48 -1.46 0.05", "B 2.58 1.54 -0.91", "N 3.73 0.73 -0.47", "B 1.31 3.72 -0.63", "N 2.54 2.97 -0.59", "B 3.71 -0.71 -0.21", "N -3.76 0.70 0.27", "B -2.53 -2.93 0.50", "N -1.27 -3.65 0.49", "B -3.78 -0.74 0.41", "N -2.56 -1.50 0.59", "B -2.48 1.41 0.26", "N -1.33 0.67 0.70", "N -2.44 2.83 -0.15", "B -0.02 -2.95 0.47", "N 1.24 -3.64 0.31", "B -1.33 -0.76 0.67", "N -0.03 -1.50 0.56"]}, "run_times": ["relaxation with r²SCAN+rVV10 in our DFT code (2 atoms): 4 s on 8 vCPUs (AMD EPYC).", "starting structures, relaxed by the learned potential PET-MAD-S 1.6 (72 atoms): 69 s on 4 vCPUs (AMD EPYC).", "r²SCAN+rVV10 relaxations in our DFT code, with searches for lower electronic states, 11 runs (72 to 73 atoms): 25 to 664 s each on 16 vCPUs (AMD EPYC).", "a search for resting places and paths, by the learned potential PET-MAD-S 1.6 (73 atoms): 1,138 s on 8 vCPUs (AMD EPYC).", "r²SCAN+rVV10 climbing elastic band in our DFT code, with a search for lower electronic states at its top, 3 runs (73 atoms): 1,004 to 1,866 s each on 16 vCPUs (AMD EPYC, Intel Xeon).", "single points in our DFT code, with searches for lower electronic states, by r²SCAN+rVV10, rev-vdW-DF2, RPBE, 4 runs (1 to 73 atoms): 69 to 396 s each on 16 vCPUs (AMD EPYC).", "HSE06+rVV10 single point in our DFT code, started from r²SCAN+rVV10's, with searches for lower electronic states, 4 runs (1 to 73 atoms): 20 to 42 s each on one H200.", "single points in our DFT code, with searches for lower electronic states, by r²SCAN+rVV10 (72 atoms): 61 s on 16 vCPUs (AMD EPYC).", "r²SCAN+rVV10 relaxation of the solid metal in our DFT code (1 atoms): 9 s on 8 vCPUs (AMD EPYC)."]}